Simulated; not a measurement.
{"formula": "Gd2TiO5", "space_group": "Pnma", "property": "core-level binding energy in X-ray photoemission", "of": {"line": "Ti 2p3/2"}, "method": {"name": "HSE06 without the valence electrons' spin–orbit coupling, with a core electron taken out of one atom in a supercell of 96 atoms, and the valence electrons relaxed (ΔSCF)", "program": "dft", "known_error": "In our tests without moments, this calculation in HSE06 missed 25 measured lines of B to Ti by 0.45 eV on average, mostly on the low side."}, "notes": ["The spins were started in the crystal's antiferromagnetic order.", "The hole leaves the supercell charged. The DFT code adds 0.39 eV for its periodic images, with the electrons' permittivity of 4.7 to 4.9 that it gives in PBEsol.", "Counted from the valence band's top, an energy tells as much of that top as of the atom's charge, and a spectrum that is counted from the Fermi level would lie higher.", "The energies are the calculation's own, with no measured line to set their scale. In the supercell, the DFT code's search for a lower state of the electrons was off. Satellites, vibrations and surfaces are left out.", "The remaining notes are on the crystal's structure and ground state.", "In a wide-gap oxide of Ti, V, Nb, Ta, Mo or W, the gap in r²SCAN is typically 0 to 15% below the measured edge of absorption, by our tests.", "r²SCAN can choose the wrong magnetic order, or give one to a crystal that really has none."], "caution": "The crystal's structure or ground state is in some doubt; see the notes after the results.", "structure": {"cell": {"a": 10.486, "b": 3.744, "c": 11.336}, "sites": [["Gd", "4c", 0.1117, 0.25, 0.2222], ["Gd", "4c", 0.1368, 0.25, 0.5562], ["Ti", "4c", 0.177, 0.25, 0.8792], ["O", "4c", 0.0122, 0.25, 0.8447], ["O", "4c", 0.224, 0.25, 0.0405], ["O", "4c", 0.2601, 0.25, 0.73], ["O", "4c", 0.2651, 0.25, 0.3819], ["O", "4c", 0.4932, 0.25, 0.1046]], "relaxed_in": "r²SCAN", "starting_structure": "a calculated one from the Materials Project"}, "values": {"binding_energy_from_the_valence_band_top_eV": 454.81, "counted_from": "the valence band's top"}, "ground_state": {"method": "r²SCAN", "program": "dft", "energy_above_hull_meV_per_atom": 0, "magnetic_order": "antiferromagnetic", "kind_of_order_is_decided_in_this_method": false}, "notes_on_the_results": {"notes": ["The same calculation in plain r²SCAN gives 457.77 eV. Part of that difference is the core's own, and alike in all of the element's crystals.", "The remaining notes are on the crystal's structure and ground state.", "Learned potentials relaxed some other structures of this formula and put them higher, and DFT didn't calculate them, so one may still be lower.", "The magnetic order is undecided, since the lowest states are too close to rank with confidence.", "The gap depends on the order: in r²SCAN and on the same k-points, another state, with a net moment of 3.5 μB per formula unit, has a gap that is 0.05 eV narrower."]}, "run_times": {"this_property": ["HSE06 single point (32 atoms, 12 k-points, spin-polarised): 2.0 min on 16 vCPUs (AMD EPYC).", "PBEsol DFPT permittivity and Born charges with their ground state (32 atoms, 24 k-points, 128-point k-mesh for the field's response in a reduced basis, spin-polarised): 8.6 min on 16 vCPUs (AMD EPYC).", "pydefect, image-charge correction: 2 s on 4 vCPUs (AMD EPYC).", "HSE06 ΔSCF core-level binding energy from a ground state and a core-hole run (96 atoms, 4 k-points, spin-polarised): 63 min on 32 vCPUs (Intel Xeon).", "r²SCAN single point (32 atoms, 12 k-points, spin-polarised): 47 s on 4 vCPUs (AMD EPYC).", "r²SCAN ΔSCF core-level binding energy from a ground state and a core-hole run (96 atoms, 4 k-points, spin-polarised): 4.8 min on 16 vCPUs (AMD EPYC).", "Together these used 38 vCPU-hours."]}}